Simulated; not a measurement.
{"formula": "Hf4CuAg", "space_group": "P4/mmm", "property": "plasma frequency and Fermi velocity", "method": {"name": "r²SCAN", "program": "The DFT code and BoltzTraP2 26.3.1", "known_error": "In our tests on 28 metals, its plasma frequencies missed the measured ones by 13% in the median and were mostly too high, most of all in the magnets Fe and FeSn, at 1.7 and 2.6 times the measured."}, "notes": ["BoltzTraP2 interpolated the bands from 429 irreducible k-points. The sums over the Fermi surface are at 300 K, without spin–orbit coupling. The plasma frequency is Drude's, unscreened. All electrons are taken to have one mean free path λ, which isn't calculated. Correlations that make electrons heavier are left out."], "structure": {"cell": {"a": 3.182, "c": 11.548}, "sites": [["Hf", "2g", 0, 0, 0.3283], ["Hf", "2h", 0.5, 0.5, 0.1494], ["Cu", "1a", 0, 0, 0], ["Ag", "1d", 0.5, 0.5, 0.5]], "relaxed_in": "r²SCAN", "starting_structure": "a calculated one from the Alexandria database"}, "values": {"plasma_frequency_eV": 3.15, "rms_fermi_velocity_1e5_m_per_s": 3.73, "resistivity_times_mean_free_path_1e-16_ohm_m2": 20.9, "lowest_plasma_frequency_eV": 2.41, "highest_plasma_frequency_eV": 3.46, "resistivity_times_mean_free_path_along_best_axis_1e-16_ohm_m2": 16.9, "resistivity_times_mean_free_path_along_worst_axis_1e-16_ohm_m2": 39.2}, "ground_state": {"method": "r²SCAN", "program": "dft", "energy_above_hull_meV_per_atom": 1, "magnetic_order": "none"}, "notes_on_the_results": {"notes": ["The plasma frequency is 3.46 eV in the ab plane and 2.41 along c, with a root mean square of 3.15. On their own k-mesh, these sums have 0.53 states per eV and atom at the Fermi level.", "The resistivity times λ is 16.9 × 10⁻¹⁶ Ω m² in the ab plane and 39.2 along c, with a harmonic mean of 20.9."]}, "run_times": {"this_property": ["r²SCAN single point with band energies, 2 runs (6 atoms, 392 k-points): 16 s (bands at 72 k-points) and 23 s (bands at 180 k-points) on 4 vCPUs (AMD EPYC).", "r²SCAN single point with band energies, 3 runs (6 atoms, 392 k-points): from 9 s to 16 s (both of those: bands at 320 k-points) on 16 vCPUs (AMD EPYC), summing to 36 s.", "BoltzTraP2, band interpolation and Boltzmann transport, 3 runs (6 atoms, 5 bands): from 3 s (72 irreducible k-points) to 4 s (429 irreducible k-points) on 4 vCPUs (AMD EPYC), summing to 10 s.", "Together these used 13 vCPU-minutes."]}}